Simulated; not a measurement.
{"formula": "La6Si2Sb", "space_group": "Immm", "property": "orbital make-up of the electronic states", "method": {"name": "r²SCAN, with Löwdin's projections of the states", "program": "our DFT code", "known_error": "In our tests on 61 crystals, our DFT code and VASP agreed within 0.05 eV on a centre and 1 point on a share nine times in ten, but another choice of orbitals often changes a share by 10 to 60% of itself, and typically moves a centre by 0.1 eV, or by 0.3 for an early metal's d and 0.7 for a metal's p."}, "notes": ["Our DFT code projects the states on free atoms' orbitals, made orthogonal by Löwdin's method, and our own script averages over energy, so counts and shares are approximate.", "A shell's centre is the mean energy of the middle 80% of its filled states, over all its element's atoms, and its marks are the means around their 10% and 90% points. Its count includes its share of the bonds, so a formally empty shell has one too.", "Energies are from the Fermi level, and states are counted down to −12 eV, or −17 for La 5d, Si 3p, Sb 5s and Sb 5p. A shell may have gaps between its marks, so its centre is a mean and needn't be a level. Weight in a distant band can pull a mark far out, and the centre too.", "Densities of states are of both spins, and are converged to about 5%, except beside narrow peaks and in dips. Those at the Fermi level are averaged over about 0.1 eV, so beside a steep edge they take in its tail.", "The rest of the states lies in shells that aren't named, such as most elements' outer s, or in no orbital, as between the atoms. Most metals' empty p shells aren't projected on, so their neighbours' counts and shares take in part of that weight.", "The d shell of La is wide enough to take in part of the neighbours' states, so its weight in the filled states and at the Fermi level can be too high.", "The f shell of La is empty in the free atom, so its count is mixed in from other states, and its weight in the filled states and at the Fermi level depends much on the projection.", "These states are calculated without spin–orbit coupling, which would split Sb 5p."], "caution": "The crystal's structure or ground state is in some doubt; see the notes after the results.", "values": {"filled_shells": {"La 5d": {"electrons_per_atom": 2.2, "centre_eV": -1.46, "lower_mark_eV": -4.7, "upper_mark_eV": -0.3}, "La 4f": {"electrons_per_atom": 0.1, "centre_eV": -1.26, "lower_mark_eV": -3.5, "upper_mark_eV": -0.2}, "Si 3p": {"electrons_per_atom": 2.8, "centre_eV": -2.19, "lower_mark_eV": -4.4, "upper_mark_eV": -1.1}, "Sb 5s": {"electrons_per_atom": 1.5, "centre_eV": -9.4, "lower_mark_eV": -9.5, "upper_mark_eV": -8.9}, "Sb 5p": {"electrons_per_atom": 3.6, "centre_eV": -2.71, "lower_mark_eV": -3.4, "upper_mark_eV": -1.7}}, "states_at_the_fermi_level_per_eV_per_atom": 0.74, "mean_states_per_eV_per_atom_in_ranges_from_the_fermi_level": {"−1.5 to 0 eV": 0.82, "−0.3 to 0 eV": 0.74, "0 to 0.3 eV": 0.93, "0 to 1.5 eV": 1.27}, "shares_at_the_fermi_level_percent": {"La 5d": 79, "La 4f": 7, "Si 3p": 4, "Sb 5p": 1, "the rest": 8}, "states_at_the_fermi_level_per_eV_per_atom_of_its_element": {"La 5d": 0.87, "La 4f": 0.082, "Si 3p": 0.14, "Sb 5s": 0.008, "Sb 5p": 0.081}}, "structure": {"cell": {"a": 9.828, "b": 10.243, "c": 11.023}, "sites": [["La", "8l", 0, 0.293, 0.2382], ["La", "8m", 0.2095, 0, 0.1823], ["La", "8n", 0.2772, 0.3073, 0], ["Si", "4g", 0, 0.118, 0], ["Si", "4i", 0, 0, 0.3907], ["Sb", "2b", 0, 0.5, 0.5], ["Sb", "2d", 0.5, 0, 0.5]], "relaxed_in": "r²SCAN", "starting_structure": "a calculated one from the Alexandria database"}, "ground_state": {"method": "r²SCAN", "program": "our DFT code", "energy_above_hull_meV_per_atom": 51, "magnetic_order": "ferromagnetic", "kind_of_order_is_decided_in_this_method": false}, "notes_on_the_results": {"notes": ["Within 1.5 eV of the Fermi level the density of states, per eV and atom and averaged over about 0.1 eV, is highest (2.29) at the upper end of that range. Within 1.5 eV of the Fermi level it is lowest (0.53) at −0.95 eV.", "The remaining notes are on the crystal's structure and ground state.", "The magnetic order is undecided, since the lowest states are too close to rank with confidence. DFT often gives a metal weak moments that the real one lacks, so this one's may not be real."]}, "run_times": {"this_property": ["Our DFT code, r²SCAN single point with density of states, 2 runs (18 atoms, 5×5×5 k-mesh, 10×10×10 k-mesh for the density of states, spin-polarised): 5.8 to 7.3 min each on 16 vCPUs (AMD EPYC)."]}}